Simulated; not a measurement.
{"formula": "Mg2(BO3)F", "space_group": "Pnma", "property": "surface energy and band edges", "of": {"face": "(1 1 0)", "termination": "half a plane of O, with B at 0.22 Å beneath it as cut"}, "method": {"name": "r²SCAN on a slab, with HSE06 for the band edges that are marked so", "program": "dft", "known_error": "In our tests on ten faces, ionisation energies were on average 0.4 eV off in HSE06 and 0.8 in r²SCAN, and up to 1.1 and 1.7 too low (MgO), and seven faces' affinities 0.3 and 0.4 eV off on average, and up to 0.9 and 1.2; the surface energy is untested."}, "notes": ["The band edges are the crystal's own, and leave out the face's states in the gap.", "The cut leaves half of one plane on each side, and a face that ends in a whole plane can have very different values.", "The cut breaks 13.0 Mg–O (2.00 to 2.13 Å) and 4.3 Mg–F (2.07 Å) bonds per nm², for the two new faces together.", "The slab is bare and stoichiometric. A learned potential (PET-OMat) chose its cut and starting positions, from which r²SCAN relaxed it, with its middle held. A reconstruction may have been missed.", "The remaining notes are on the crystal's structure and ground state.", "The gap in r²SCAN is typically 20 to 30% too narrow, by our tests."], "values": {"surface_energy_J_per_m2": 1.04, "ionisation_energy_eV": 6.41, "electron_affinity_eV": 1.0, "ionisation_energy_hse06_eV": 7.29, "electron_affinity_hse06_eV": 0.75, "gap_at_face_eV": 4.39, "filled_surface_states_above_valence_top_eV": 0.34, "empty_surface_states_below_conduction_bottom_eV": 0.68, "tensile_surface_stress_averaged_over_directions_N_per_m": 1.2, "outer_atoms_move_out_from_slab_middle_A": {"O": {"least": -0.1, "greatest": 0.1}}}, "structure": {"cell": {"a": 9.328, "b": 3.091, "c": 9.41}, "sites": [["Mg", "4c", 0.1017, 0.25, 0.1813], ["Mg", "4c", 0.1345, 0.25, 0.57], ["B", "4c", 0.173, 0.25, 0.87], ["O", "4c", 0.0285, 0.25, 0.8571], ["O", "4c", 0.2387, 0.25, 0.0025], ["O", "4c", 0.2569, 0.25, 0.7483], ["F", "4c", 0.0081, 0.25, 0.39]], "relaxed_in": "r²SCAN", "starting_structure": "a measured one from the Crystallography Open Database", "slab": {"atoms": 168, "thickness_A": 17.6, "surface_cell": {"a": 9.41, "b": 9.83, "gamma": 90.0}}}, "ground_state": {"method": "r²SCAN", "program": "dft", "energy_above_hull_meV_per_atom": 4, "magnetic_order": "none"}, "notes_on_the_results": {"notes": ["Another cut of this face gives 1.05 J/m²."]}, "run_times": {"this_property": ["The learned potential PET-OMat, first guess at the structure, which DFT may not use (28 atoms): 20 s on 4 vCPUs (AMD EPYC).", "The learned potential PET-OMat, screening and relaxations of candidate slabs, 4 runs: from 4.8 min (at most 128 atoms, 1 face) to 17 min (at most 128 atoms, 14 faces) on 16 vCPUs, summing to 34 min.", "r²SCAN relaxation in a fixed cell, 10 runs (4 k-points, cell with vacuum): from 29 s (112 atoms, 6 steps) to 74 s (168 atoms, 5 steps) on 16 vCPUs (AMD EPYC), summing to 8.7 min.", "r²SCAN single point, 15 runs (cell with vacuum): from 14 s (112 atoms, 4 k-points) to 79 s (168 atoms, 9 k-points) on 16 vCPUs, summing to 11 min.", "r²SCAN single point, 3 runs (28 atoms): from 12 s (60 k-points) to 22 s (81 k-points) on 4 vCPUs, summing to 56 s.", "r²SCAN single point with band energies, 5 runs (168 atoms, cell with vacuum): from 1.9 min (6 k-points, bands at 12 k-points) to 2.8 min (9 k-points, bands at 12 k-points) on 16 vCPUs (AMD EPYC), summing to 11 min.", "r²SCAN single point with band energies, 2 runs (28 atoms, bands at 1 k-point): 10 s (24 k-points) and 10 s (32 k-points) on 4 vCPUs (AMD EPYC).", "HSE06 single point with band energies (28 atoms, 24 k-points, bands at 2 k-points): 15 s on 16 vCPUs (AMD EPYC).", "HSE06 single point, 5 runs (112 atoms, 4 k-points, cell with vacuum): 2.7 to 2.9 min each on 16 vCPUs (AMD EPYC), summing to 14 min.", "Together these used 21 vCPU-hours.", "These runs were for 5 cuts of its faces together."]}}